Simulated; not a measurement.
{"formula": "NbAu", "space_group": "Cmme", "property": "Mössbauer parameters", "of": {"nucleus": "197Au"}, "method": {"name": "r²SCAN", "program": "dft", "known_error": "Those of linear gold(I) were 11 to 38% too small, and those of square-planar gold(III) up to 1.9 mm/s off, most of all where the measured one is near zero."}, "notes": ["Spin–orbit coupling is left out, which can move the gradients at and beside Au. In our tests it moved some heavy elements' by next to nothing, and Bi's in Bi₂Se₃ by over half."], "values": {"sites": {"Au": {"isomer_shift_mm_per_s": null, "quadrupole_splitting_mm_per_s": 0.49, "Vzz_1e21_V_per_m2": 4.59, "asymmetry": 0.24, "Vzz_axis": "along a"}}}, "structure": {"cell": {"a": 3.684, "b": 4.31, "c": 8.896}, "sites": [["Nb", "4g", 0, 0.25, 0.1273], ["Au", "4g", 0, 0.25, 0.6296]], "relaxed_in": "r²SCAN", "starting_structure": "a calculated one from the Alexandria database"}, "ground_state": {"method": "r²SCAN", "program": "dft", "energy_above_hull_meV_per_atom": 41, "magnetic_order": "none"}, "notes_on_the_results": {"notes": ["The parameters are for atoms at rest. Velocities are for the γ ray of 77.3 keV. The splitting has the sign of eQVzz, for the ground level's tabulated quadrupole moment Q of +547 mb (Stone, IAEA, INDC(NDS)-0833, 2021).", "At Au the isomer shift comes out as +2.29 mm/s.", "By Löwdin's projections in the DFT code, Au's d orbitals hold 9.65 electrons, and dxy + dx²−y² − (dxz + dyz)/2 − dz² is −0.01, with z along the axis of Vzz. These counts move charge from anions to cations, so they compare only between sites with like neighbours, and to about 0.03 electron. A positive imbalance makes Vzz more positive, but uneven p orbitals, which aren't counted, often outweigh it.", "The isomer shift is against a source in Pt, from the density at the nucleus by a straight line that is fitted to the measured shifts of 12 sites. It misses those by nearly a fifth of their range, so the shift isn't given as a value."]}, "run_times": {"this_property": ["r²SCAN single point with electric field gradients (4 atoms, 14,400 k-points): 4.5 min on 4 vCPUs (Intel Xeon).", "r²SCAN single point with electric field gradients on a coarser k-mesh as a check (4 atoms, 5,808 k-points): 27 s on 4 vCPUs (AMD EPYC).", "r²SCAN single point (4 atoms, 3,240 k-points): 37 s on 4 vCPUs (AMD EPYC).", "Together these used 22 vCPU-minutes."]}}